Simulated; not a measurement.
{"formula": "SrGeO3", "space_group": "P-1", "property": "point defect", "of": {"defect": "As on Ge's site", "site": ["Ge", "2i", 0.2406, 0.2034, 0.861]}, "method": {"name": "HSE06 supercell at one k-point, with the atoms held where r²SCAN left them after a search in PBEsol, and corrected for its size", "program": "VASP 6.6.1, with our DFT code for the band gap and the permittivities, and pydefect 0.10.1 for the correction"}, "notes": ["Only the nearest neighbours are listed, so longer bonds may be left out.", "The remaining notes are on the crystal's structure and ground state.", "The gap in r²SCAN is typically 20 to 30% too narrow, by our tests."], "caution": "Some of these results are doubtful; see the notes after them.", "values": {"host_band_gap_eV": 5.25, "stable_charges": [1, -1], "transition_levels": [{"charges": "+1/-1", "above_valence_band_eV": 3.69, "below_conduction_band_eV": 1.56}]}, "structure": {"cell": {"a": 8.664, "b": 9.956, "c": 11.178, "alpha": 73.93, "beta": 89.95, "gamma": 77.87}, "sites": [["Sr", "2i", 0.0681, 0.1484, 0.1562], ["Sr", "2i", 0.1011, 0.1488, 0.5155], ["Sr", "2i", 0.2483, 0.4979, 0.0105], ["Sr", "2i", 0.2486, 0.5023, 0.5087], ["Sr", "2i", 0.4153, 0.8501, 0.3371], ["Sr", "2i", 0.4237, 0.8425, 0.9858], ["Ge", "2i", 0.0032, 0.4952, 0.7507], ["Ge", "2i", 0.1056, 0.7909, 0.2165], ["Ge", "2i", 0.2406, 0.2034, 0.861], ["Ge", "2i", 0.2546, 0.7949, 0.7108], ["Ge", "2i", 0.4, 0.2037, 0.359], ["Ge", "2i", 0.4972, 0.5068, 0.7487], ["O", "2i", 0.0037, 0.5866, 0.86], ["O", "2i", 0.0426, 0.4141, 0.4035], ["O", "2i", 0.0774, 0.8963, 0.635], ["O", "2i", 0.0903, 0.1094, 0.8434], ["O", "2i", 0.1234, 0.6265, 0.178], ["O", "2i", 0.1308, 0.7631, 0.3757], ["O", "2i", 0.1849, 0.3684, 0.7403], ["O", "2i", 0.2308, 0.8965, 0.1409], ["O", "2i", 0.2436, 0.76, 0.8708], ["O", "2i", 0.2507, 0.2393, 0.0035], ["O", "2i", 0.2732, 0.1024, 0.3294], ["O", "2i", 0.3148, 0.6288, 0.6745], ["O", "2i", 0.3675, 0.2398, 0.5009], ["O", "2i", 0.3836, 0.3672, 0.2382], ["O", "2i", 0.4015, 0.8937, 0.6467], ["O", "2i", 0.42, 0.0971, 0.8444], ["O", "2i", 0.4539, 0.5865, 0.3588], ["O", "2i", 0.4949, 0.4154, 0.903]], "relaxed_in": "r²SCAN", "starting_structure": "a measured one from the Crystallography Open Database"}, "ground_state": {"method": "r²SCAN", "program": "our DFT code", "energy_above_hull_meV_per_atom": 0, "magnetic_order": "none"}, "notes_on_the_results": {"notes": ["Charges from +1 to −1 were calculated, in a supercell of 120 atoms whose images lie 11.7 Å apart. There, at one mean-value k-point, away from Γ, VASP relaxed 14 defect structures with PBEsol, and then, with r²SCAN, the best at each charge that the defect held. A relaxation stops, often at its first step in the second functional, once it is predicted to gain under 4 meV more in the first or 8 meV in the second, and that gain is counted. One that runs out of steps may have up to 50 meV left. The size correction (after Kumagai and Oba) uses a static permittivity of 8.2 to 10.4 by axis. Of three sites it is on the one that is lowest at a charge of +1, by 0.00 and 0.01 eV in PBEsol. Its other charges were started only there, and on another site its levels may differ. Of the six sites that Ge has, only three were calculated.", "VASP then ran HSE06 on three of the defect's structures and on the perfect cell, with the atoms held. Those are the states that were stable in r²SCAN or might become so, and the hybrid hasn't tested any other charge. The valence-band top is the perfect cell's highest level, moved by r²SCAN's step from its k-point to the true top, and the gap of 5.2 eV is HSE06's by our DFT code.", "As the Fermi level rises through the gap, the defect's charge goes from +1 to −1. (+1/−1) lies 3.69 eV above the valence-band top and 1.56 eV below the conduction-band bottom. It takes more than one electron at once (negative U), and there the charge 0 lies 0.44 eV higher.", "Counting from the valence-band top, the study from r²SCAN's energies, in the same gap, has (+1/−1) at 3.58 eV.", "At a charge of +1, it has 4 O at 1.68 to 1.74 Å, where Ge had 4 O at 1.73 to 1.80 Å. At a charge of −1, it has 3 O at 1.76 to 1.88 Å, where Ge had 4 O at 1.73 to 1.80 Å (of which 1 O is now 2.51 Å away), and lies 0.5 Å off the site, and one O atom has moved 1.0 Å away from the defect's site.", "HSE06 often makes so wide a gap too narrow, by a few tenths of an eV or, in the widest, by over 2 eV, so levels may lie further from one edge or both than is given, and one just inside the true gap may be missed."], "on_the_method": {"known_error": "Twenty donors' levels were 0.13 eV from measured ones on average, but the eight deeper than 0.1 eV were 0.3 off and the worst 1.2."}}, "run_times": {"this_property": ["Our DFT code, r²SCAN single point (60 atoms, 12 k-points): 23 s on 4 vCPUs (Intel Xeon 6975P-C).", "Our DFT code, HSE06 single point with band energies (60 atoms, 8 k-points, bands at 1 k-point): 7.6 min on 32 vCPUs (Intel Xeon).", "Our DFT code, r²SCAN single point with band energies (60 atoms, 24 k-points, bands at 4 k-points): 90 s on 4 vCPUs (Intel Xeon 6975P-C).", "Our DFT code, r²SCAN DFPT Γ-point phonons, permittivity and Born charges with their ground state (60 atoms, 12 k-points, further k-points of its own for the field's response): 6.8 min on 16 vCPUs (AMD EPYC).", "pydefect, finite-size charge corrections, 15 runs: 2 to 4 s each on 4 vCPUs, summing to 38 s.", "Its runs, timed or not, include those on the perfect crystal, and the semilocal search for the defect's structures."]}}